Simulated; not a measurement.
{"property": "core-level binding energies and their shifts (XPS)", "surface": "bare NiAl(110)", "species": "N2O (nitrous oxide), after a reaction on the surface. It is split into N2 (bonded to the surface's Ni) and O (bonded to the surface's Al and Ni). Within the adsorbate 1 N–O bond opened.", "structure_from": "r²SCAN+rVV10 in our DFT code relaxed it, after a search with a learned potential. That search was for the whole adsorbate and met this product on the way, so other products may lie lower, and the barrier to it wasn't calculated. In that functional it lies at -4.01 eV from the clean slab and the free adsorbate.", "series": ["Core levels of the products of the adsorption of oxidants on bare NiAl(110), changing the oxidant", "Core levels of the products of the adsorption of N2O on bare silicides and aluminides, changing the compound"], "slab": "The slab was cut from the bulk crystal, with 4 atomic layers. The lowest 2 are held at the bulk's places. Here its cell has 32 Ni, 32 Al, 2 N and O in all, on 0.92 nm², which makes 1.08 of the added species per nm².", "definition": "A binding energy is the energy that takes one electron out of that atom's core shell, with the other electrons relaxed and the nuclei held, as in the main line of an X-ray photoelectron spectrum (XPS). It counts from the Fermi level. For a shift from a gas, the clean face's work function is added. A shift is this line less the other, so that a positive one is a higher binding energy. Its initial-state part is the change in the depth of the shell's Kohn–Sham level without a hole, and its final-state part is the rest, which is negative where the hole is better screened. Satellites, multiplets and vibrations are left out.", "method": "Plane-wave PAW DFT in VASP 6.6.1, in r²SCAN, RPBE and PBEsol, all on that one structure, with a cutoff of 450 eV, real-space projectors, Gaussian smearing of 0.15 eV, a Γ-centred 3×3 mesh, and the Coulomb kernel cut off across the vacuum. The PAW files are Ni, Al_GW, N_GW and O. Each energy is the difference of two self-consistent total energies, with and without the hole (ΔSCF). The hole is spherical and has no spin, and the rest of the core is frozen. The runs have no spin. The electron goes to the Fermi level. Our own classical correction, for a charge and its mirror image with the calculated dipole, takes out the repulsion of the hole's periodic images. Charges are Bader's, from critic2, and count the hole's own. They're only a rough guide to a shift, since a hole makes its atom's basin swell, and the border between two atoms of one element moves easily. So a species' gain of Bader electrons overstates what the hole draws from the slab, most of all where its atom is bonded to the surface. A bond here is a distance within about 0.4 Å of the sum of two covalent radii.", "scale": "The calculation gives only differences, so each functional is made to match one measured line of each element, which no shift depends on: O 1s at 539.9 eV in H2O gas (as given by Ozaki et al., 2016); N 1s at 405.52 eV in NH3 gas (as given by Jana and Herbert, 2023); Ni 2p3/2 at 852.8 eV from the Fermi level in NiAl (as given by Hsu et al., 1988); Al 2p3/2 at 72.7 eV from the Fermi level in aluminium (as given by Preobrajenski et al., 2021).", "known_errors": "Our lab check was on faces of metals, clean and with atoms or small molecules. r²SCAN missed 19 measured shifts of the substrate's own top atoms by 0.07 eV on average, or 20% of their mean size (RPBE by 0.06 eV and PBEsol by 0.06 eV), and by 0.1 at most, and had the right sign in 15 of the 15 of 0.2 eV or more. It missed 34 binding energies by 0.20 eV on average, or 0.05% (RPBE by 0.26 eV and PBEsol by 0.27 eV), and by 0.7 at most. In a change of those from one species or surface to another it missed by 0.29 eV, or 23% of the changes' mean size. That met our own marks. It had no case like this one, with such a species on this sort of substrate, so these values' errors may be larger. The scale of Al is set in a metallic crystal, and carries over to other materials less well. On such scales r²SCAN's binding energies of gases were off from measurements by -0.1 to +0.1 eV for Sn, -1.2 to -0.3 eV for Ti, -1.1 to -0.3 eV for Cr, +0.3 to +0.4 eV for Fe and +0.2 to +0.9 eV for Co (at most 0.3%), and no other element was tested. A distance between such a line and another element's has that error too, and shifts between like compounds should be surer. On the molecules by which we chose the PAW files, r²SCAN's shifts differed on average from those of all-electron PySCF, whose whole core relaxes, by 0.03 eV for O (2%; 8 molecules; 0.05 eV in the final-state part alone), 0.04 eV for N (1%; 8 molecules; 0.02 eV in the final-state part alone), 0.08 eV for Ni (8%; 3 molecules; 0.23 eV in the final-state part alone) and 0.15 eV for Al (6%; 6 molecules; 0.09 eV in the final-state part alone). In tests on Al, Cu or Ru, a line moved by 0.02 eV on average and 0.07 at most with the holes twice as far apart, at the same coverage (6 holes, in PBEsol); by 0.01 eV on average and 0.02 at most with a finer k-mesh (6 holes, in PBEsol); by 0.04 eV on average and 0.14 at most with a cutoff of 600 eV and exact projectors (6 holes, in r²SCAN). At the top of a tall species the holes' distance moved one by 0.11 eV. No thicker slab of a metal was tested. No shift of a surface species from a free molecule was checked against measurements, and such a one also has the error of the face's vacuum level. The lines are for this coverage, and include the field of the species in the other cells. In three PBEsol tests outside metals, a quarter of the coverage moved a line by 0.14 to 0.37 eV, or 14 to 27% of the species' change to the vacuum level. A line also depends on its structure: bonds 0.02 Å shorter moved one molecule's Hf 4f by 0.22 eV.", "substrate": {"about": "Its own lines are of a hole in a supercell of 128 atoms of the bulk crystal, at the slab's calculated lattice. The scales' crystals have lattices of their own, so even a pure metal's line can differ a little from the one that sets its scale.", "binding_energy_eV": {"Ni 2p3/2": {"r²SCAN": 852.87, "RPBE": 852.87, "PBEsol": 852.87}, "Al 2p3/2": {"r²SCAN": 72.42, "RPBE": 72.48, "PBEsol": 72.46}}, "clean_face's_work_function_eV": {"r²SCAN": 4.83, "RPBE": 4.62, "PBEsol": 4.81}, "work_function_with_the_species_in_r²SCAN_eV": 4.85}, "lines": [{"line": "O 1s", "atom": "O1", "which_is": "O, bonded to 2 Al and Ni of the surface", "atoms_like_it_with_itself": 1, "bond_lengths_ang": {"surface Al": [1.8, 1.8], "surface Ni": [1.98]}, "height_over_the_clean_face's_outermost_heavy_atom_ang": 1.0, "binding_energy_eV": {"r²SCAN": 529.79, "RPBE": 529.81, "PBEsol": 529.99}, "shifts": [{"from": "free N2O's O bonded to N", "eV": {"r²SCAN": -7.19, "RPBE": -7.22, "PBEsol": -7.02}, "initial-state_part_in_r²SCAN_eV": -2.48, "final-state_part_in_r²SCAN_eV": -4.71}], "in_r²SCAN": {"bader_charge_without_and_with_the_hole_e": [-1.52, -0.96], "species'_gain_of_bader_electrons_with_the_hole": 0.47, "correction_for_the_hole's_images_already_included_eV": 0.0}}, {"line": "N 1s", "atom": "N2", "which_is": "N in N2, bonded to N, and to Ni of the surface", "atoms_like_it_with_itself": 1, "bond_lengths_ang": {"N": [1.11], "surface Ni": [1.84]}, "height_over_the_clean_face's_outermost_heavy_atom_ang": 1.9, "binding_energy_eV": {"r²SCAN": 400.67, "RPBE": 400.45, "PBEsol": 400.64}, "shifts": [{"from": "free N2O's N bonded to N", "eV": {"r²SCAN": -3.02, "RPBE": -3.21, "PBEsol": -3.02}, "initial-state_part_in_r²SCAN_eV": 1.29, "final-state_part_in_r²SCAN_eV": -4.31}], "in_r²SCAN": {"bader_charge_without_and_with_the_hole_e": [-0.52, -0.82], "species'_gain_of_bader_electrons_with_the_hole": 0.94, "correction_for_the_hole's_images_already_included_eV": 0.0}}, {"line": "N 1s", "atom": "N3", "which_is": "N in N2, bonded to N", "atoms_like_it_with_itself": 1, "bond_lengths_ang": {"N": [1.11]}, "height_over_the_clean_face's_outermost_heavy_atom_ang": 3.0, "binding_energy_eV": {"r²SCAN": 399.3, "RPBE": 399.14, "PBEsol": 399.27}, "shifts": [{"from": "free N2O's N bonded to N", "eV": {"r²SCAN": -4.39, "RPBE": -4.51, "PBEsol": -4.39}, "initial-state_part_in_r²SCAN_eV": 0.46, "final-state_part_in_r²SCAN_eV": -4.85}], "in_r²SCAN": {"bader_charge_without_and_with_the_hole_e": [0.33, -0.65], "species'_gain_of_bader_electrons_with_the_hole": 1.01, "correction_for_the_hole's_images_already_included_eV": 0.0}}, {"line": "Ni 2p3/2", "atom": "Ni4", "which_is": "surface Ni bonded to 6 Al and 3 Ni, and to N of the species", "atoms_like_it_with_itself": 1, "bond_lengths_ang": {"Al": [2.41, 2.41, 2.52, 2.52, 2.66, 2.67], "Ni": [2.78, 2.9, 2.9], "species N": [1.84]}, "height_over_the_clean_face's_outermost_heavy_atom_ang": 0.0, "binding_energy_eV": {"r²SCAN": 852.99, "RPBE": 852.99, "PBEsol": 853.0}, "shifts": [{"from": "the substrate's own line", "eV": {"r²SCAN": 0.12, "RPBE": 0.11, "PBEsol": 0.12}, "initial-state_part_in_r²SCAN_eV": 0.21, "final-state_part_in_r²SCAN_eV": -0.09}], "in_r²SCAN": {"bader_charge_without_and_with_the_hole_e": [-1.07, -0.43], "correction_for_the_hole's_images_already_included_eV": 0.0}}, {"line": "Al 2p3/2", "atom": "Al5", "which_is": "surface Al bonded to 6 Ni and 4 Al, and to O of the species", "atoms_like_it_with_itself": 2, "bond_lengths_ang": {"Ni": [2.48, 2.48, 2.54, 2.59, 2.63, 2.67], "Al": [2.84, 2.9, 2.91, 2.95], "species O": [1.8]}, "height_over_the_clean_face's_outermost_heavy_atom_ang": 0.0, "binding_energy_eV": {"r²SCAN": 72.78, "RPBE": 72.82, "PBEsol": 72.8}, "shifts": [{"from": "the substrate's own line", "eV": {"r²SCAN": 0.36, "RPBE": 0.34, "PBEsol": 0.35}, "initial-state_part_in_r²SCAN_eV": 0.39, "final-state_part_in_r²SCAN_eV": -0.03}], "in_r²SCAN": {"bader_charge_without_and_with_the_hole_e": [1.82, 0.64], "correction_for_the_hole's_images_already_included_eV": 0.0}}, {"line": "Ni 2p3/2", "atom": "Ni6", "which_is": "surface Ni bonded to 6 Al and 4 Ni, and to O of the species", "atoms_like_it_with_itself": 1, "bond_lengths_ang": {"Al": [2.4, 2.4, 2.42, 2.42, 2.59, 2.59], "Ni": [2.68, 2.87, 2.89, 2.91], "species O": [1.98]}, "height_over_the_clean_face's_outermost_heavy_atom_ang": -0.2, "binding_energy_eV": {"r²SCAN": 852.47, "RPBE": 852.46, "PBEsol": 852.46}, "shifts": [{"from": "the substrate's own line", "eV": {"r²SCAN": -0.41, "RPBE": -0.41, "PBEsol": -0.41}, "initial-state_part_in_r²SCAN_eV": -0.11, "final-state_part_in_r²SCAN_eV": -0.3}], "in_r²SCAN": {"bader_charge_without_and_with_the_hole_e": [-1.14, -0.5], "correction_for_the_hole's_images_already_included_eV": 0.0}}], "agreement_of_the_functionals": {"shifts_whose_sign_they_agree_on": 6, "shifts_whose_sign_they_disagree_on": 0, "their_mean_span": "0.09 eV, or 4% of the shifts' mean size"}, "clean_face's_top_atoms'_binding_energies_in_r²SCAN_eV": ["Al bonded to 6 Ni and 4 Al, 0.0 Å deep: 72.25", "Ni bonded to 6 Al and 4 Ni, 0.2 Å deep: 852.50", "Al bonded to 8 Ni and 6 Al, 2.1 Å deep: 72.27", "Ni bonded to 8 Al and 6 Ni, 2.1 Å deep: 852.83"], "structure": {"about": "In Å, with z along the outward normal. The atoms with lines are numbered, and the rest of the species and the slab's nearest atoms follow.", "cell_ang": [[11.43, 0.0, 0.0], [-5.715, 8.082, 0.0], [0.0, 0.0, 20.0]], "atoms": ["O1 0.00 0.00 0.00", "N2 -0.01 -2.69 0.92", "N3 -0.01 -2.68 2.03", "Ni4 0.00 -2.75 -0.92", "Al5 1.45 -0.52 -0.92", "Ni6 0.00 1.62 -1.13", "Al -1.45 -0.52 -0.92", "Al -1.42 1.51 -3.07", "Al 1.42 1.51 -3.06", "Al -1.50 -4.63 -1.01", "Al 1.51 -4.63 -1.01", "Al -1.45 3.56 -0.96", "Al 1.45 3.56 -0.97", "Ni 2.88 1.49 -1.20", "Ni 2.88 -2.52 -1.17", "Al -1.39 -2.54 -3.01", "Al 1.40 -2.54 -3.01", "Ni 2.83 -0.51 -3.06", "Ni 0.00 -0.52 -3.11", "Ni 0.00 3.51 -3.04", "Ni 0.01 -4.56 -3.03", "Al 4.29 -0.51 -0.94", "Ni -2.87 1.49 -1.19", "Ni -2.88 -2.53 -1.16"]}, "run_times": ["the ground state of a slab in VASP, in PBEsol and then RPBE and then r²SCAN (67 atoms): 935 s on 16 vCPUs (AMD EPYC).", "a core hole of a slab in VASP, in PBEsol and then RPBE and then r²SCAN, 6 runs (67 atoms): 623 to 1,127 s each on 16 vCPUs (AMD EPYC, Intel Xeon)."]}